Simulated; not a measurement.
{"formula": "Ce2AsTe3", "space_group": "P-4m2", "property": "orbital make-up of the electronic states", "method": {"name": "r²SCAN+rVV10, with Löwdin's projections of the states", "program": "our DFT code", "known_error": "In our tests on 61 crystals, our DFT code and VASP agreed within 0.05 eV on a centre and 1 point on a share nine times in ten, but another choice of orbitals often changes a share by 10 to 60% of itself, and typically moves a centre by 0.1 eV, or by 0.3 for an early metal's d and 0.7 for a metal's p."}, "notes": ["Our DFT code projects the states on free atoms' orbitals, made orthogonal by Löwdin's method, and our own script averages over energy, so counts and shares are approximate.", "A shell's centre is the mean energy of the middle 80% of its filled states, over all its element's atoms, and its marks are the means around their 10% and 90% points. Its count includes its share of the bonds, so a formally empty shell has one too.", "Energies are from the Fermi level, and states are counted down to −12 eV, or −17 for Ce 5d, As 4s, As 4p, Te 5s and Te 5p. A shell may have gaps between its marks, so its centre is a mean and needn't be a level. Weight in a distant band can pull a mark far out, and the centre too.", "Densities of states are of both spins, and are converged to about 5%, except beside narrow peaks and in dips. Those at the Fermi level are averaged over about 0.1 eV, so beside a steep edge they take in its tail.", "The rest of the states lies in shells that aren't named, such as most elements' outer s, or in no orbital, as between the atoms. Most metals' empty p shells aren't projected on, so their neighbours' counts and shares take in part of that weight.", "The d shell of Ce is wide enough to take in part of the neighbours' states, so its weight in the filled states and at the Fermi level can be too high.", "These states are calculated without spin–orbit coupling, which would split Ce 4f and Te 5p.", "The remaining notes are on the crystal's structure and ground state.", "r²SCAN leaves the 4f electron of trivalent Ce at the Fermi level, which can make an insulator a metal. A partly filled 4f shell has several states in r²SCAN, and a calculation can end in one that is up to 0.1 eV per atom above the lowest.", "r²SCAN+rVV10 can give a metal moments that are too large, or that the real one lacks, and can choose the wrong order."], "caution": "The crystal's structure or ground state is in some doubt; see the notes after the results.", "values": {"filled_shells": {"Ce 5d": {"electrons_per_atom": 2.1, "centre_eV": null, "lower_mark_eV": null, "upper_mark_eV": -1.4}, "Ce 4f": {"electrons_per_atom": 1.2, "centre_eV": -0.52, "lower_mark_eV": -2.0, "upper_mark_eV": -0.2}, "As 4s": {"electrons_per_atom": 1.8, "centre_eV": -10.51, "lower_mark_eV": -12.3, "upper_mark_eV": -6.3}, "As 4p": {"electrons_per_atom": 3.5, "centre_eV": -2.66, "lower_mark_eV": -5.5, "upper_mark_eV": -0.8}, "Te 5s": {"electrons_per_atom": 1.7, "centre_eV": -11.16, "lower_mark_eV": -12.3, "upper_mark_eV": -9.6}, "Te 5p": {"electrons_per_atom": 4.3, "centre_eV": -2.83, "lower_mark_eV": -4.5, "upper_mark_eV": -1.4}}, "states_at_the_fermi_level_per_eV_per_atom": 0.31, "mean_states_per_eV_per_atom_in_ranges_from_the_fermi_level": {"−1.5 to 0 eV": 0.56, "−0.3 to 0 eV": 0.76, "0 to 0.3 eV": 0.26, "0 to 1.5 eV": 1.85}, "shares_at_the_fermi_level_percent": {"Ce 4f": 52, "As 4p": 20, "Te 5p": 16, "Ce 5d": 6, "Te 5s": 2, "As 4s": 1, "the rest": 2}, "states_at_the_fermi_level_per_eV_per_atom_of_its_element": {"Ce 5d": 0.059, "Ce 4f": 0.49, "As 4s": 0.024, "As 4p": 0.38, "Te 5s": 0.01, "Te 5p": 0.1}}, "structure": {"cell": {"a": 4.336, "c": 9.194}, "sites": [["Ce", "2g", 0, 0.5, 0.2658], ["As", "1a", 0, 0, 0], ["Te", "1b", 0.5, 0.5, 0], ["Te", "2g", 0, 0.5, 0.6297]], "relaxed_in": "r²SCAN+rVV10", "starting_structure": "a calculated one from the Alexandria database"}, "ground_state": {"method": "r²SCAN+rVV10", "program": "our DFT code", "energy_above_hull_meV_per_atom": 2, "magnetic_order": "antiferromagnetic", "kind_of_order_is_decided_in_this_method": false}, "notes_on_the_results": {"notes": ["Part of Ce 5d lies far down, among the s bands, which pull its lower mark down to −10.0 eV, and can pull its centre too, which comes out at −3.37 eV, so neither is given as a value.", "Within 1.5 eV of the Fermi level the density of states, per eV and atom and averaged over about 0.1 eV, is highest (6.73) at the upper end of that range. Within 1.5 eV of the Fermi level it is lowest (0.24) at +0.20 eV.", "The remaining notes are on the crystal's structure and ground state.", "The magnetic order is undecided, since the states that were compared may fill their orbitals differently.", "In its magnetic order, a distortion strains the crystal by up to 0.3%, which is averaged out in the structure that is given."]}, "run_times": {"this_property": ["Our DFT code, r²SCAN+rVV10 single point with density of states (12 atoms, 144 k-points, 847-point k-mesh for the density of states, spin-polarised): 2.9 min on 16 vCPUs (Intel Xeon)."]}}